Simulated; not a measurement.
{"formula": "Nb2NiRuSn2", "space_group": "I-42d", "property": "point defect", "of": {"defect": "N on Sn's site"}, "method": {"name": "HSE06 supercell at one k-point, with the atoms held where r²SCAN left them after a search in PBEsol, and corrected for its size", "program": "VASP 6.6.1, with our DFT code for the band gap and the permittivities, and pydefect 0.10.1 for the correction"}, "notes": ["Charges from +1 to −3 were calculated, in a supercell of 60 atoms whose images lie 11.4 Å apart. There, at one mean-value k-point, away from Γ, VASP relaxed 22 defect structures with PBEsol, and then, with r²SCAN, the best at each charge that the defect held. A relaxation stops, often at its first step in the second functional, once it is predicted to gain under 4 meV more in the first or 8 meV in the second, and that gain is counted. One that runs out of steps may have up to 50 meV left. The size correction (after Kumagai and Oba) uses a static permittivity of 35 to 36 by axis.", "VASP then ran HSE06 on four of the defect's structures and on the perfect cell, with the atoms held. Those are the states that were stable in r²SCAN or might become so, and the hybrid hasn't tested any other charge. The valence-band top is the perfect cell's highest level, moved by r²SCAN's step from its k-point to the true top, and the gap of 0.6 eV is HSE06's by our DFT code. These values leave out spin–orbit coupling, which hardly changes the ground state's gap.", "This method has missed carriers that trap themselves on low-spin Co in its oxides, so it may miss one on Ni and Ru here, and a level near a band edge may in truth be deeper.", "Only the nearest neighbours are listed, so longer bonds may be left out.", "The remaining notes are on the crystal's structure and ground state.", "In an intermetallic compound, boride, carbide or silicide of a transition metal, the gap in r²SCAN can be too wide as well as too narrow."], "caution": "Some of these results are doubtful; see the notes after them.", "values": {"host_band_gap_eV": 0.57, "stable_charges": [1, 0], "further_charges_may_be_stable": true, "transition_levels": [{"charges": "+1/0", "above_valence_band_eV": null, "below_conduction_band_eV": null}]}, "structure": {"cell": {"a": 6.085, "c": 12.134}, "sites": [["Nb", "8d", 0.2532, 0.25, 0.125], ["Ni", "4a", 0, 0, 0], ["Ru", "4b", 0, 0, 0.5], ["Sn", "8d", 0.7626, 0.25, 0.125]], "relaxed_in": "r²SCAN", "starting_structure": "a calculated one from the Open Quantum Materials Database"}, "ground_state": {"method": "r²SCAN", "program": "our DFT code", "energy_above_hull_meV_per_atom": 0, "magnetic_order": "none"}, "notes_on_the_results": {"notes": ["A carrier that is widely spread in r²SCAN isn't shown to be localised in the hybrid. In so small a cell its exchange with itself and the size correction then make its level too deep, so that isn't settled.", "A charge of −2 isn't counted, since its last carriers are probably the band's own, which only so small a cell holds near the defect.", "As the Fermi level rises through the gap, the defect's charge seems to go from +1 to 0, then −2. (+1/0) isn't settled, and came out 0.37 eV above the valence-band top and 0.20 eV below the conduction-band bottom. (0/−2) isn't settled: at a charge of −1, a further hole may well be held like the one before it, but this method can't show by how much. Whatever that state's energy, the charges 0 and −2 cross 0.51 eV above the valence-band top and 0.06 eV below the conduction-band bottom. The charge of 0 may not be stable at all, since the state at a charge of −1 may lie lower.", "Counting from the valence-band top, the study from r²SCAN's energies, in the same gap, has (+1/0) at 0.37 eV.", "At a charge of +1, it has 1 Ni at 1.84 Å and 2 Nb at 2.04 Å, where Sn had 2 Ni at 2.59 Å, 2 Ru at 2.68 Å and 6 Nb at 2.99 to 3.10 Å (of which 4 Nb are now 3.45 to 4.35 Å away, 1 Ni is now 4.01 Å away and 2 Ru are now 2.90 to 3.08 Å away), and lies 1.6 Å off the site. At a charge of 0, with one unpaired electron and 51% of the atoms' spin on five Nb and one N, it has 1 Ni at 1.86 Å and 2 Nb at 2.03 Å, where Sn had 2 Ni at 2.59 Å, 2 Ru at 2.68 Å and 6 Nb at 2.99 to 3.10 Å (of which 4 Nb are now 3.44 to 4.35 Å away, 1 Ni is now 4.04 Å away and 2 Ru are now 2.93 to 3.05 Å away), and lies 1.6 Å off the site. At a charge of −2, with one unpaired electron and 60% of the atoms' spin on four Nb, it has 1 Ni at 1.91 Å and 2 Nb at 1.99 to 2.02 Å, where Sn had 2 Ni at 2.59 Å, 2 Ru at 2.68 Å and 6 Nb at 2.99 to 3.10 Å (of which 4 Nb are now 3.31 to 4.36 Å away, 1 Ni is now 4.11 Å away and 2 Ru are now 2.98 to 3.07 Å away), and lies 1.6 Å off the site.", "At a charge of −2 a carrier has a wide orbital, which in so small a cell gains up to 0.12 eV too much by exchange with itself, so it may be bound that much less."], "on_the_method": {"known_error": "Twenty donors' levels were 0.13 eV from measured ones on average, but the eight deeper than 0.1 eV were 0.3 off and the worst 1.2."}}, "run_times": {"this_property": ["Our DFT code, r²SCAN single point (12 atoms, 75 k-points): 10 s on 4 vCPUs (AMD EPYC).", "Our DFT code, HSE06 single point with band energies (12 atoms, 75 k-points, bands at 5 k-points): 2.4 min on 16 vCPUs (AMD EPYC).", "Our DFT code, r²SCAN single point with band energies (12 atoms, 75 k-points, bands at 4 k-points): 8 s on 4 vCPUs (AMD EPYC).", "Our DFT code, r²SCAN DFPT Γ-point phonons, permittivity and Born charges with their ground state (12 atoms, 200 k-points, further k-points of its own for the field's response): 2.6 min on 16 vCPUs (AMD EPYC).", "pydefect, finite-size charge corrections, 27 runs: 2 to 4 s each on 4 vCPUs (AMD EPYC), summing to 70 s.", "Its runs, timed or not, include those on the perfect crystal, and the semilocal search for the defect's structures."]}}